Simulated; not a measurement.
{"series": "Core levels after a step on amorphous SiO₂ with 4.1 OH per nm²: first a precursor of Si binds at O–H and loses Cl as HCl; and in this step the grafted group loses Cl as HCl to another O–H", "what_changes": "the rest of the precursor", "about": "These values are gathered from the members' own records, and the series may have further members that aren't given here. A pair of members is compared in the methods that have both. The methods disagree on it if two put it in opposite orders, each by more than any stated margin, and it's otherwise too close to tell if one is within that margin. Signs are counted likewise. A percentage is null where the mean size is within the margin. Agreement between methods doesn't show that they're right.", "quantities": [{"quantity": "Si 2p3/2 binding energy from the clean face's vacuum level, in eV", "methods_and_checks": ["Plane-wave PAW DFT in VASP 6.6.1, as the difference of total energies with and without a core hole, corrected on a surface for the hole's periodic images. Each functional takes the same structure, which r²SCAN+rVV10 in our DFT code relaxed, mostly from a learned potential's proposal. Each element's binding energies are tied to one measured line, so the functionals' agreement on their size shows little, and it's their changes between members that test them. The runs have a frozen core, and on our test molecules r²SCAN's 2p shifts of Al, Si, P and S were on average 6 to 7% larger than all-electron PySCF's, by up to 0.6 eV, and some metals' were off by as large a share or more. A small shift whose initial- and final-state parts nearly cancel can be off by a larger one. A member with unlike atoms of an element gives the sort that its note names. Unless the quantity names an element, that atom can be of another element from one member to the next, as the one that binds comes first. Outside metals each face has its own zero, its vacuum level, so a change of binding energy between faces includes that of their potentials, and spectra wouldn't show it as it stands. Members can differ in their site and coverage, and their own records have the known errors."], "members": [{"member": "Si(nPr)Cl₃", "note": "2p3/2 of Si in C3H7ClSi, bonded to C and Cl, and to 2 O of the surface; its sort is unchecked against measurements", "r²SCAN": 108.5, "HSE06": 108.56, "PBEsol": 108.32}, {"member": "SiCl₄", "note": "2p3/2 of Si in Cl2Si, bonded to 2 Cl, and to 2 O of the surface; its sort is unchecked against measurements", "r²SCAN": 109.53, "HSE06": 109.59, "PBEsol": 109.27}, {"member": "SiHCl₃", "note": "2p3/2 of Si in ClHSi, bonded to H and Cl, and to 2 O of the surface; its sort is unchecked against measurements", "r²SCAN": 108.73, "HSE06": 108.79, "PBEsol": 108.52}, {"member": "Si₂Cl₆", "note": "2p3/2 of Si in Cl4Si2, bonded to Cl and Si, and to 2 O of the surface; its sort is unchecked against measurements", "r²SCAN": 108.55, "HSE06": 108.66, "PBEsol": 108.36}], "agreement": {"margin": 0.1, "all methods": {"on_each_member's_sign": {"agree": 4, "disagree": 0}, "on_each_pair's_order": {"agree": 5, "disagree": 0, "too_close_to_tell": 1}}, "HSE06 against r²SCAN": {"on_each_member's_sign": {"agree": 4, "disagree": 0}, "on_each_pair's_order": {"agree": 5, "disagree": 0, "too_close_to_tell": 1}, "mean_difference": 0.0725, "mean_absolute_difference_as_percent_of_the_mean_size": 0.1, "mean_absolute_difference_in_changes_between_members_as_percent_of_their_mean_size": 4.6}, "PBEsol against r²SCAN": {"on_each_member's_sign": {"agree": 4, "disagree": 0}, "on_each_pair's_order": {"agree": 5, "disagree": 0, "too_close_to_tell": 1}, "mean_difference": -0.21, "mean_absolute_difference_as_percent_of_the_mean_size": 0.2, "mean_absolute_difference_in_changes_between_members_as_percent_of_their_mean_size": 8.0}}}, {"quantity": "Cl 2p3/2 binding energy from the clean face's vacuum level, in eV", "methods_and_checks": ["Plane-wave PAW DFT in VASP 6.6.1, as the difference of total energies with and without a core hole, corrected on a surface for the hole's periodic images. Each functional takes the same structure, which r²SCAN+rVV10 in our DFT code relaxed, mostly from a learned potential's proposal. Each element's binding energies are tied to one measured line, so the functionals' agreement on their size shows little, and it's their changes between members that test them. The runs have a frozen core, and on our test molecules r²SCAN's 2p shifts of Al, Si, P and S were on average 6 to 7% larger than all-electron PySCF's, by up to 0.6 eV, and some metals' were off by as large a share or more. A small shift whose initial- and final-state parts nearly cancel can be off by a larger one. A member with unlike atoms of an element gives the sort that its note names. Unless the quantity names an element, that atom can be of another element from one member to the next, as the one that binds comes first. Outside metals each face has its own zero, its vacuum level, so a change of binding energy between faces includes that of their potentials, and spectra wouldn't show it as it stands. Members can differ in their site and coverage, and their own records have the known errors."], "members": [{"member": "Si(nPr)Cl₃", "note": "2p3/2 of Cl in C3H7ClSi, bonded to Si; its sort is unchecked against measurements", "r²SCAN": 206.01, "HSE06": 206.01, "PBEsol": 205.97}, {"member": "SiCl₄", "note": "2p3/2 of Cl in Cl2Si, bonded to Si; its sort is unchecked against measurements", "r²SCAN": 206.16, "HSE06": 206.16, "PBEsol": 206.1}, {"member": "SiHCl₃", "note": "2p3/2 of Cl in ClHSi, bonded to Si; its sort is unchecked against measurements", "r²SCAN": 205.98, "HSE06": 205.97, "PBEsol": 205.92}, {"member": "Si₂Cl₆", "note": "2p3/2 of Cl in Cl4Si2, bonded to Si; its sort is unchecked against measurements", "r²SCAN": 205.74, "HSE06": 205.75, "PBEsol": 205.67}], "agreement": {"margin": 0.1, "all methods": {"on_each_member's_sign": {"agree": 4, "disagree": 0}, "on_each_pair's_order": {"agree": 5, "disagree": 0, "too_close_to_tell": 1}}, "HSE06 against r²SCAN": {"on_each_member's_sign": {"agree": 4, "disagree": 0}, "on_each_pair's_order": {"agree": 5, "disagree": 0, "too_close_to_tell": 1}, "mean_difference": 0.0, "mean_absolute_difference_as_percent_of_the_mean_size": 0.0, "mean_absolute_difference_in_changes_between_members_as_percent_of_their_mean_size": 4.7}, "PBEsol against r²SCAN": {"on_each_member's_sign": {"agree": 4, "disagree": 0}, "on_each_pair's_order": {"agree": 5, "disagree": 0, "too_close_to_tell": 1}, "mean_difference": -0.0575, "mean_absolute_difference_as_percent_of_the_mean_size": 0.0, "mean_absolute_difference_in_changes_between_members_as_percent_of_their_mean_size": 7.0}}}, {"quantity": "shift from the substrate's own line, of a surface atom that the species has changed, in eV", "methods_and_checks": ["Plane-wave PAW DFT in VASP 6.6.1, as the difference of total energies with and without a core hole, corrected on a surface for the hole's periodic images. Each functional takes the same structure, which r²SCAN+rVV10 in our DFT code relaxed, mostly from a learned potential's proposal. Each element's binding energies are tied to one measured line, so the functionals' agreement on their size shows little, and it's their changes between members that test them. The runs have a frozen core, and on our test molecules r²SCAN's 2p shifts of Al, Si, P and S were on average 6 to 7% larger than all-electron PySCF's, by up to 0.6 eV, and some metals' were off by as large a share or more. A small shift whose initial- and final-state parts nearly cancel can be off by a larger one. A member with unlike atoms of an element gives the sort that its note names. Unless the quantity names an element, that atom can be of another element from one member to the next, as the one that binds comes first. Outside metals each face has its own zero, its vacuum level, so a change of binding energy between faces includes that of their potentials, and spectra wouldn't show it as it stands. Members can differ in their site and coverage, and their own records have the known errors."], "members": [{"member": "Si(nPr)Cl₃", "note": "1s of surface O bonded to Si, and to Si of the species; its sort is unchecked against measurements", "r²SCAN": 0.07, "HSE06": 0.08, "PBEsol": 0.08}, {"member": "SiCl₄", "note": "1s of surface O bonded to Si, and to Si of the species; its sort is unchecked against measurements", "r²SCAN": 0.34, "HSE06": 0.37, "PBEsol": 0.36}, {"member": "SiHCl₃", "note": "1s of surface O bonded to Si, and to Si of the species; its sort is unchecked against measurements", "r²SCAN": 0.19, "HSE06": 0.21, "PBEsol": 0.21}, {"member": "Si₂Cl₆", "note": "1s of surface O bonded to Si, and to Si of the species; its sort is unchecked against measurements", "r²SCAN": -0.03, "HSE06": -0.01, "PBEsol": -0.01}], "agreement": {"margin": 0.1, "all methods": {"on_each_member's_sign": {"agree": 2, "disagree": 0, "too_close_to_tell": 2}, "on_each_pair's_order": {"agree": 5, "disagree": 0, "too_close_to_tell": 1}}, "HSE06 against r²SCAN": {"on_each_member's_sign": {"agree": 2, "disagree": 0, "too_close_to_tell": 2}, "on_each_pair's_order": {"agree": 5, "disagree": 0, "too_close_to_tell": 1}, "mean_difference": 0.02, "mean_absolute_difference_as_percent_of_the_mean_size": 12.7, "mean_absolute_difference_in_changes_between_members_as_percent_of_their_mean_size": 4.9}, "PBEsol against r²SCAN": {"on_each_member's_sign": {"agree": 2, "disagree": 0, "too_close_to_tell": 2}, "on_each_pair's_order": {"agree": 5, "disagree": 0, "too_close_to_tell": 1}, "mean_difference": 0.0175, "mean_absolute_difference_as_percent_of_the_mean_size": 11.1, "mean_absolute_difference_in_changes_between_members_as_percent_of_their_mean_size": 2.4}}}]}